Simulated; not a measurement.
{"formula": "Rb2W2O3(O2)4·3H2O", "space_group": "P-1", "property": "spin–orbit splittings at the band edges", "method": {"name": "r²SCAN with spin–orbit coupling", "program": "dft", "known_error": "In our tests on 11 semiconductors with no atom heavier than tellurium, r²SCAN's split-off energies were typically 5% under the measured ones (in Carrier and Wei, arXiv:cond-mat/0403409), while its gaps are usually too narrow, and its spin splittings have had only one test against measurement (Sakano et al., arXiv:1205.3005)."}, "notes": ["The bands, and so the gap, were made self-consistent with spin–orbit coupling, with no atom moved.", "The crystal has an inversion, which with time reversal keeps every level twofold, so no band's spins are split.", "Coordinates of k are in the reciprocal axes of the conventional cell.", "The remaining notes are on the crystal's structure and ground state.", "In a wide-gap oxide of Ti, V, Nb, Ta, Mo or W, the gap in r²SCAN is typically 0 to 15% below the measured edge of absorption, by our tests."], "structure": {"cell": {"a": 6.384, "b": 8.019, "c": 12.364, "alpha": 104.76, "beta": 92.66, "gamma": 104.47}, "sites": [["Rb", "2i", 0.0967, 0.2635, 0.0397], ["Rb", "2i", 0.2141, 0.2316, 0.3607], ["W", "2i", 0.1852, 0.7014, 0.3739], ["W", "2i", 0.4477, 0.8806, 0.1556], ["O", "2i", 0.0273, 0.163, 0.6533], ["O", "2i", 0.1071, 0.5112, 0.2634], ["O", "2i", 0.1063, 0.2893, 0.5863], ["O", "2i", 0.2157, 0.5952, 0.4965], ["O", "2i", 0.2529, 0.6413, 0.0897], ["O", "2i", 0.2742, 0.012, 0.1462], ["O", "2i", 0.2745, 0.962, 0.5255], ["O", "2i", 0.2783, 0.9396, 0.7701], ["O", "2i", 0.2913, 0.9908, 0.8942], ["O", "2i", 0.3208, 0.3027, 0.8355], ["O", "2i", 0.3749, 0.7152, 0.0063], ["O", "2i", 0.3933, 0.8538, 0.3065], ["O", "2i", 0.4263, 0.6625, 0.4564], ["O", "2i", 0.4217, 0.5937, 0.7456], ["H", "2i", 0.1676, 0.0161, 0.5631], ["H", "2i", 0.2058, 0.2442, 0.7716], ["H", "2i", 0.3313, 0.5118, 0.6782], ["H", "2i", 0.3491, 0.6875, 0.7687], ["H", "2i", 0.3831, 0.4217, 0.8253], ["H", "2i", 0.4034, 0.0049, 0.5818]], "relaxed_in": "r²SCAN", "starting_structure": "a calculated one from the Materials Project"}, "values": {"r²SCAN_gap_without_the_coupling_eV": 3.54, "r²SCAN_gap_with_the_coupling_eV": 3.47, "valence_top_at": "zone-boundary point k = (0.5, 0, −0.5)", "conduction_bottom_at": "near k = (0.33, −0.5, 0.17)", "valence_spin_splitting_meV": 0, "valence_spin_splitting_coefficient_α_eV_Å": 0, "conduction_spin_splitting_meV": 0, "conduction_spin_splitting_coefficient_α_eV_Å": 0}, "ground_state": {"method": "r²SCAN", "program": "dft", "energy_above_hull_meV_per_atom": 133, "magnetic_order": "none"}, "notes_on_the_results": {"notes": ["Without the coupling, neither edge is a threefold level that lies clear of the other bands, so no split-off energy is given."]}, "run_times": {"this_property": ["r²SCAN+SOC single point with band energies (48 atoms, 18 k-points, with a search for the band edges over many further k-points): 44 s on 16 vCPUs (AMD EPYC)."]}}